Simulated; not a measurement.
{"material": "amorphous SiO₂/largely crystalline HfO₂ with an oxide layer of 75% Ce and 25% Sr", "family": "dipole layers between amorphous silica and largely crystalline hafnia", "design": {"dopant": "Sr", "codopant": "Ce", "share": 75}, "added_cations_1e14_per_cm2": {"Ce": 5.44, "Sr": 1.81}, "method": "Learned potentials made this structure. NEP89 quenched the two films, and PET-MAD relaxed them, and then, with every mass set to 25 u, melted the middle of the stack at 5000 K, held it at 3200 K for 4.5 ps, cooled it to 1400 K in 9 ps and then to 100 K, and relaxed it. r²SCAN at 500 eV (PAW, Γ point, dipole correction) then relaxed it for up to 12 steps, towards 0.12 eV/Å. Atoms tagged 0 stayed where the potentials put them, and those tagged 2 moved as one body. The undoped stacks' and crystalline oxides' values were calculated beforehand in the DFT code, with the same PAW files. A threshold shift is the vacuum step of a blank, which is the same stack with a layer of HfO₂, less this stack's.", "check_against_measurements": "This method missed its check: for six elements, differences between mean shifts were 0.32 V off, where 0.25 was allowed and predicting no change gives 0.44. That supports a large change's direction, and not its size. The other quantities are unchecked. No measured shift was compared for Ce. Measured with Sr alone, in other stacks: the most negative of five caps of unknown dose (Kirsch et al., Applied Physics Letters, 2008), whose shifts were 0.25 to 0.6 V in size (Sivasubramani et al., VLSI Symposium 2007).", "limits": "There is no silicon channel, gate metal or fixed charge, and the layer was put at the interface by hand. The potentials have no explicit long-range electrostatics. PET-MAD's energies favour large dipoles more than r²SCAN's do, so it probably exaggerates differences between layers. The slab's free faces can set its gap. The melt's height is fixed by an assumed volume for each oxide, which the added thickness mostly repeats.", "note": "This is one small glass. Its step scatters from glass to glass by 0.6 to 1.2 V, depending on the layer, so only the mean of many is a prediction. A state's shares are as the DFT code divides it among the atoms, and another division would give other shares.", "zero_of_the_shifts": "The blank only adds HfO₂ to HfO₂, which should shift nothing, yet its vacuum step lies 0.26 ± 0.05 V from that of the stack with no layer, for an unknown cause. So the zero of these shifts is unsure by about that much, and those from the blank were mostly more negative than the measured ones.", "threshold_shift_of_all_cells_V": {"mean": -0.599, "standard_error": 0.063, "cells": 122, "mean_from_the_stack_with_no_layer": -0.347}, "r2SCAN": {"vacuum_step_hafnia_less_silica_eV": -1.142, "slab_gap_eV": 1.522, "highest_filled_state_shares": {"O": 0.94, "Si": 0.0, "Hf": 0.05, "Ce": 0.01, "Sr": 0.0}, "lowest_empty_state_shares": {"O": 0.04, "Si": 0.0, "Hf": 0.0, "Ce": 0.96, "Sr": 0.0}, "threshold_shift_V": -0.451, "largest_force_left_eV_per_angstrom": 0.193, "dopants": {"Ce": {"effective_coordination_number": 4.91, "oxygen_bond_angstrom": 2.232, "share_of_its_oxygens_on_Si": 0.2, "share_of_its_oxygens_on_Hf": 0.64}, "Sr": {"effective_coordination_number": 4.66, "oxygen_bond_angstrom": 2.513, "share_of_its_oxygens_on_Si": 0.33, "share_of_its_oxygens_on_Hf": 0.67}}, "Si_O_Si_bridges": 44, "oxygens_on_one_Si": 8, "O_O_bonds": 0}, "structure_from_the_learned_potentials": {"cell_angstrom": [10.5, 10.5, 29.0], "elements": "O O O Si O O Si O O Si Si Si O O Si Si O Si O Si O Si Si Si O O Si O Si O O O Si Si O O Si O O Si O O Si O O O O O O O O O O Si O Si Si O O Si O O O O O O O O Si O O O O O O O Hf Hf Hf Hf Hf Hf O Hf O Hf O O O O Hf O Hf O O O Hf O O Hf O O O O O O Hf Hf O O O O Hf Hf O O O O O O O O O O Hf O O O O O Hf Hf Hf Hf O Hf O Hf O O O O O Hf O O O Ce Sr Ce O O Ce O O O Ce Ce O O O O Ce Sr O O", "tags": "1001000010000011101111011111001000101000010000101111001100011000011101012112222121111112122211222211221111112121212121112122212122112222121212211111111111111111111111", "positions_angstrom": [[8.631, 0.74, 16.336], [1.394, 6.51, 7.283], [8.62, 4.161, 5.026], [0.567, 6.457, 10.79], [8.257, 10.079, 8.565], [5.277, 7.773, 5.498], [3.845, 8.242, 6.065], [9.301, 0.424, 6.464], [4.993, 8.415, 9.942], [4.896, 7.31, 8.776], [1.675, 0.043, 8.651], [8.517, 4.153, 8.154], [9.757, 8.275, 7.197], [2.667, 0.768, 7.614], [8.287, 10.252, 10.211], [7.078, 2.481, 10.92], [3.919, 4.166, 11.423], [6.628, 7.547, 6.351], [4.422, 5.97, 9.556], [2.752, 0.197, 11.641], [4.066, 2.112, 9.771], [7.674, 0.121, 17.461], [4.367, 3.67, 6.068], [5.471, 9.029, 11.34], [7.001, 9.566, 10.98], [10.128, 5.243, 11.346], [8.507, 5.124, 11.109], [0.597, 7.717, 11.825], [2.022, 5.938, 5.9], [6.277, 7.185, 7.918], [8.132, 1.276, 10.762], [3.202, 4.806, 5.934], [3.911, 0.792, 6.604], [8.727, 9.536, 7.115], [6.5, 2.718, 9.407], [3.847, 7.892, 7.669], [0.095, 9.245, 12.123], [3.892, 2.138, 5.646], [4.679, 3.568, 7.658], [0.535, 7.675, 8.004], [0.061, 2.708, 6.194], [7.852, 3.71, 11.641], [7.195, 4.681, 5.696], [7.486, 8.92, 6.284], [1.434, 8.998, 8.247], [0.747, 5.16, 5.184], [4.241, 10.04, 11.801], [3.81, 9.864, 5.823], [10.5, 7.056, 9.396], [9.721, 9.71, 10.785], [3.771, 6.661, 12.146], [3.066, 1.737, 12.124], [7.202, 4.192, 7.234], [10.064, 4.243, 5.845], [7.45, 5.878, 17.497], [3.549, 5.675, 10.922], [5.148, 2.332, 8.586], [7.341, 6.294, 5.635], [0.371, 0.977, 8.45], [4.189, 2.598, 11.313], [2.255, 0.075, 10.129], [2.702, 7.331, 5.311], [9.688, 4.899, 7.297], [8.979, 2.593, 8.27], [5.714, 4.137, 5.218], [1.991, 5.771, 10.498], [6.106, 0.522, 17.338], [8.286, 4.985, 9.503], [9.943, 1.676, 7.319], [5.742, 8.244, 12.711], [5.21, 1.019, 7.6], [5.717, 2.208, 11.827], [9.913, 0.772, 23.974], [10.179, 2.638, 14.832], [6.666, 4.305, 20.31], [1.164, 3.165, 21.958], [2.916, 4.582, 22.44], [1.164, 1.92, 23.546], [8.17, 7.164, 23.549], [2.891, 5.58, 18.516], [6.416, 4.584, 22.439], [7.964, 5.642, 19.376], [0.97, 1.762, 17.741], [8.126, 8.911, 19.783], [1.323, 8.927, 18.51], [4.791, 0.292, 19.087], [4.47, 8.812, 18.499], [8.175, 8.414, 21.967], [2.307, 6.877, 16.989], [1.166, 5.693, 22.159], [9.917, 9.829, 22.452], [1.167, 8.414, 21.966], [0.853, 7.682, 19.929], [10.03, 9.55, 20.393], [9.92, 8.461, 23.929], [2.915, 8.463, 23.922], [8.165, 1.918, 23.544], [2.914, 3.215, 23.914], [8.735, 7.27, 15.505], [6.76, 7.462, 16.432], [9.914, 3.214, 23.92], [4.665, 0.444, 22.156], [10.104, 4.788, 16.79], [3.23, 5.02, 14.658], [6.201, 9.642, 20.314], [0.879, 5.816, 18.983], [4.832, 7.614, 20.008], [2.971, 2.295, 17.246], [4.667, 5.697, 22.151], [3.554, 0.3, 17.218], [6.413, 3.214, 23.91], [10.14, 2.1, 19.916], [2.913, 9.831, 22.448], [0.076, 3.843, 18.554], [2.92, 6.02, 23.968], [6.861, 7.211, 19.986], [8.167, 0.441, 22.16], [9.555, 4.606, 20.249], [4.83, 5.805, 19.103], [2.996, 4.355, 20.244], [2.915, 0.774, 23.97], [2.822, 7.133, 19.995], [1.163, 0.442, 22.161], [4.663, 3.17, 21.956], [6.415, 9.832, 22.448], [6.05, 1.855, 19.775], [6.417, 6.02, 23.967], [3.01, 10.061, 20.371], [8.171, 3.165, 21.958], [8.168, 5.694, 22.156], [8.08, 2.394, 19.946], [4.788, 3.55, 19.695], [4.664, 1.92, 23.54], [4.668, 7.167, 23.546], [9.916, 6.019, 23.972], [9.917, 4.58, 22.444], [1.931, 4.063, 17.461], [1.167, 7.166, 23.55], [0.714, 6.25, 14.8], [6.418, 8.462, 23.92], [4.485, 3.582, 17.71], [4.666, 8.419, 21.964], [6.413, 0.774, 23.968], [3.035, 8.773, 16.872], [8.438, 3.45, 18.315], [8.207, 0.479, 18.995], [3.469, 8.917, 14.907], [1.359, 4.24, 15.021], [8.026, 4.001, 15.97], [0.04, 7.084, 16.553], [6.831, 9.029, 15.037], [7.726, 8.953, 17.704], [7.812, 7.866, 13.51], [2.358, 2.146, 15.347], [1.004, 9.418, 16.029], [9.636, 9.384, 13.401], [0.23, 0.719, 15.394], [4.239, 6.899, 14.263], [7.884, 6.391, 11.856], [3.423, 1.84, 19.304], [4.786, 7.459, 16.445], [1.463, 10.14, 12.478], [1.221, 0.612, 19.625], [5.092, 0.152, 14.938], [9.335, 7.285, 19.32], [6.437, 6.354, 14.682]]}, "structure_after_r2SCAN": {"cell_angstrom": [10.5, 10.5, 29.0], "elements": "O O O Si O O Si O O Si Si Si O O Si Si O Si O Si O Si Si Si O O Si O Si O O O Si Si O O Si O O Si O O Si O O O O O O O O O O Si O Si Si O O Si O O O O O O O O Si O O O O O O O Hf Hf Hf Hf Hf Hf O Hf O Hf O O O O Hf O Hf O O O Hf O O Hf O O O O O O Hf Hf O O O O Hf Hf O O O O O O O O O O Hf O O O O O Hf Hf Hf Hf O Hf O Hf O O O O O Hf O O O Ce Sr Ce O O Ce O O O Ce Ce O O O O Ce Sr O O", "tags": "1001000010000011101111011111001000101000010000101111001100011000011101012112222121111112122211222211221111112121212121112122212122112222121212211111111111111111111111", "positions_angstrom": [[8.831, -0.256, 16.177], [1.394, 6.51, 7.283], [8.62, 4.161, 5.026], [0.578, 6.372, 10.744], [8.257, 10.079, 8.565], [5.277, 7.773, 5.498], [3.845, 8.242, 6.065], [9.301, 0.424, 6.464], [4.952, 8.351, 9.995], [4.896, 7.31, 8.776], [1.675, 0.043, 8.651], [8.517, 4.153, 8.154], [9.757, 8.275, 7.197], [2.667, 0.768, 7.614], [8.27, 10.238, 10.204], [7.08, 2.441, 10.906], [3.968, 4.112, 11.358], [6.628, 7.547, 6.351], [4.408, 5.928, 9.465], [2.732, 0.15, 11.648], [4.071, 2.056, 9.762], [7.882, -0.964, 17.275], [4.367, 3.67, 6.068], [5.481, 9.0, 11.364], [6.925, 9.618, 10.873], [10.092, 5.204, 11.295], [8.48, 5.089, 11.062], [0.648, 7.627, 11.777], [2.022, 5.938, 5.9], [6.277, 7.185, 7.918], [8.171, 1.263, 10.768], [3.202, 4.806, 5.934], [3.911, 0.792, 6.604], [8.727, 9.536, 7.115], [6.508, 2.695, 9.398], [3.847, 7.892, 7.669], [0.099, 9.124, 12.082], [3.892, 2.138, 5.646], [4.679, 3.568, 7.658], [0.535, 7.675, 8.004], [0.061, 2.708, 6.194], [7.849, 3.679, 11.614], [7.195, 4.681, 5.696], [7.486, 8.92, 6.284], [1.434, 8.998, 8.247], [0.747, 5.16, 5.184], [4.2, 9.964, 11.85], [3.81, 9.864, 5.823], [10.508, 7.019, 9.377], [9.673, 9.636, 10.818], [3.886, 6.563, 12.072], [3.032, 1.702, 12.098], [7.202, 4.192, 7.234], [10.064, 4.243, 5.845], [7.766, 4.78, 17.171], [3.575, 5.612, 10.84], [5.148, 2.332, 8.586], [7.341, 6.294, 5.635], [0.371, 0.977, 8.45], [4.2, 2.535, 11.305], [2.23, 0.045, 10.139], [2.702, 7.331, 5.311], [9.688, 4.899, 7.297], [8.979, 2.593, 8.27], [5.714, 4.137, 5.218], [1.999, 5.677, 10.476], [6.329, -0.488, 17.256], [8.244, 4.985, 9.472], [9.943, 1.676, 7.319], [5.855, 8.33, 12.77], [5.21, 1.019, 7.6], [5.725, 2.144, 11.809], [10.273, -0.378, 23.776], [10.544, 1.65, 14.762], [7.043, 3.187, 20.103], [1.524, 2.016, 21.76], [3.276, 3.433, 22.241], [1.524, 0.77, 23.348], [8.529, 6.015, 23.351], [3.277, 4.44, 18.281], [6.776, 3.434, 22.241], [8.312, 4.498, 19.07], [1.266, 0.676, 17.553], [8.488, 7.78, 19.56], [1.652, 7.788, 18.344], [5.128, -0.816, 18.99], [4.957, 7.68, 18.285], [8.535, 7.264, 21.768], [2.427, 5.727, 16.79], [1.525, 4.543, 21.961], [10.276, 8.679, 22.254], [1.527, 7.265, 21.768], [1.209, 6.49, 19.748], [10.386, 8.4, 20.188], [10.279, 7.311, 23.73], [3.275, 7.313, 23.724], [8.525, 0.768, 23.346], [3.273, 2.066, 23.716], [8.89, 6.516, 15.245], [6.918, 6.387, 16.277], [10.274, 2.064, 23.721], [5.024, -0.705, 21.957], [10.398, 3.775, 16.719], [3.543, 3.975, 14.363], [6.567, 8.493, 20.14], [1.297, 4.602, 18.926], [5.228, 6.474, 19.82], [3.285, 1.167, 17.115], [5.027, 4.547, 21.953], [3.684, -0.876, 17.243], [6.772, 2.064, 23.712], [10.488, 0.951, 19.741], [3.273, 8.681, 22.25], [0.438, 2.747, 18.403], [3.28, 4.87, 23.769], [7.251, 6.068, 19.737], [8.527, -0.709, 21.962], [9.866, 3.481, 20.052], [5.212, 4.667, 18.933], [3.363, 3.268, 20.061], [3.274, -0.375, 23.772], [3.208, 6.059, 19.683], [1.523, -0.707, 21.963], [5.022, 2.021, 21.758], [6.774, 8.682, 22.249], [6.396, 0.739, 19.65], [6.776, 4.871, 23.768], [3.371, 8.904, 20.169], [8.531, 2.015, 21.76], [8.527, 4.544, 21.957], [8.42, 1.264, 19.77], [5.142, 2.442, 19.528], [5.023, 0.771, 23.342], [5.028, 6.017, 23.347], [10.276, 4.869, 23.773], [10.276, 3.43, 22.246], [2.247, 2.934, 17.256], [1.527, 6.016, 23.352], [0.852, 5.082, 14.54], [6.778, 7.313, 23.721], [4.745, 2.534, 17.548], [5.026, 7.269, 21.765], [6.772, -0.376, 23.77], [3.341, 7.577, 16.901], [8.764, 2.338, 18.143], [8.522, -0.645, 18.795], [3.6, 7.852, 14.954], [1.701, 3.2, 14.904], [8.468, 2.653, 15.824], [0.198, 6.081, 16.283], [6.822, 8.224, 15.221], [7.972, 7.865, 17.522], [7.874, 7.553, 13.535], [2.846, 0.954, 15.193], [1.027, 8.256, 15.884], [9.718, 9.142, 13.424], [0.484, -0.344, 15.31], [4.361, 5.944, 14.137], [7.806, 6.377, 11.704], [3.775, 0.755, 19.178], [4.917, 6.118, 16.351], [1.455, 10.033, 12.477], [1.561, -0.549, 19.412], [4.96, -0.759, 14.704], [9.706, 6.152, 19.001], [6.569, 5.746, 14.362]]}, "run_times": ["melt and quench of 2 cells with the learned potential PET-MAD, 64 runs (166 atoms): 2,033 to 5,588 s each on 4 vCPUs (AMD EPYC, Intel Xeon).", "r²SCAN relaxation, 128 runs (166 atoms): 487 to 14,001 s each on 16 vCPUs (AMD EPYC, Intel Xeon).", "HSE06 single point, 4 runs (166 atoms): 531 to 1,068 s each on 16 vCPUs (AMD EPYC, Intel Xeon)."]}